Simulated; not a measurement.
{"formula": "C8H7ClFNO", "space_group": "Cc", "property": "effective masses", "method": {"name": "r²SCAN+rVV10 without spin–orbit coupling or phonons, as the bare bands' conductivity masses, averaged over each edge's carriers at 300 K", "program": "The DFT code and BoltzTraP2 26.3.1"}, "notes": ["A carrier's mass is the harmonic mean over directions.", "The distance to the next band is the least at one k-point, among the states within 0.1 eV of the edge.", "Values are capped at 50 mₑ. A heavier mass is only rough, and the interpolation's noise can make it far too light.", "Coordinates of k are in the reciprocal axes of the conventional cell.", "The remaining notes are on the crystal's structure and ground state.", "In a crystal of molecules, the gap in r²SCAN+rVV10 was typically 35 to 45% narrower than by G₀W₀ in our tests."], "values": {"electron_mass_mₑ": 4.7, "electron_masses_by_direction_mₑ": {"at 7° from c": 2.5, "along b": 5.5, "at 7° from the normal to the bc plane": 17}, "electron_density_of_states_mass_mₑ": 6.8, "effective_density_of_conduction_states_at_300_K_per_cm3": 4.5e+20, "conduction_bottom_at": "near k = (0.37, 0, −0.03)", "distance_to_the_next_conduction_band_eV": 0.01, "hole_mass_mₑ": 8.1, "hole_masses_by_direction_mₑ": {"along a": 3.0, "normal to the ab plane": 47, "along b": "over 50"}, "hole_density_of_states_mass_mₑ": 10, "effective_density_of_valence_states_at_300_K_per_cm3": 7.9e+20, "valence_top_at": "near k = (0.49, 0, 0.12)", "distance_to_the_next_valence_band_eV": 0.0}, "structure": {"cell": {"a": 4.595, "b": 20.03, "c": 8.528, "beta": 94.88}, "sites": [["C", "4a", 0, 0.0221, 0], ["C", "4a", 0.0283, 0.1215, 0.8502], ["C", "4a", 0.0849, 0.2586, 0.5021], ["C", "4a", 0.1837, 0.1987, 0.4104], ["C", "4a", 0.2252, 0.043, 0.1064], ["C", "4a", 0.2608, 0.1435, 0.9537], ["C", "4a", 0.3575, 0.1043, 0.0833], ["C", "4a", 0.3959, 0.4393, 0.3732], ["H", "4a", 0.0379, 0.3794, 0.6634], ["H", "4a", -0.0017, 0.166, 0.3781], ["H", "4a", 0.2765, 0.2148, 0.3031], ["H", "4a", 0.2177, 0.457, 0.2929], ["H", "4a", 0.2973, 0.0115, 0.2053], ["H", "4a", 0.3298, 0.2213, 0.8032], ["H", "4a", 0.4544, 0.3479, 0.2496], ["O", "4a", 0.1711, 0.2704, 0.6401], ["N", "4a", 0.3925, 0.2037, 0.9139], ["Cl", "4a", 0.4532, 0.1506, 0.5204], ["F", "4a", 0.3764, 0.4617, 0.0187]], "relaxed_in": "r²SCAN+rVV10", "starting_structure": "a measured one from the Crystallography Open Database"}, "ground_state": {"method": "r²SCAN+rVV10", "program": "dft", "energy_above_hull_meV_per_atom": 285, "magnetic_order": "none"}, "notes_on_the_results": {"notes": ["Holes, whose edge lies at a point near k = (0.49, 0, 0.12): 3.02 mₑ along a, 47.2 normal to the ab plane and 60 along b, with a harmonic mean of 8.14. Their density-of-states mass, with all bands and valleys, is 10.0 mₑ. At the edge's own wavevector, the next band lies 0.06 eV lower. Among the states within 0.1 eV of the edge, that vertical distance falls to zero.", "The remaining notes are on the crystal's structure and ground state.", "Its volume ends 7% smaller than in the measured structure from which it began. The calculation leaves out thermal and zero-point expansion."], "on_the_method": {"known_error": "We have no test on crystals of molecules or on bands as narrow as its electrons' and holes', whose masses depend strongly on the functional, and whose real carriers often hop as small polarons."}}, "run_times": {"this_property": ["r²SCAN+rVV10 single point with band energies, 6 runs (38 atoms, 36 k-points): from 7 s (bands at 2 k-points) to 67 s (bands at 320 k-points) on 16 vCPUs, summing to 3.4 min.", "BoltzTraP2, band interpolation and Boltzmann transport (38 atoms, 6 bands, 335 irreducible k-points): 5 s on 4 vCPUs (AMD EPYC).", "Together these used 54 vCPU-minutes."]}}